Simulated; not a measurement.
{"formula": "KBrF4", "space_group": "I4/mcm", "property": "Seebeck coefficient against doping and temperature", "of": {"carriers": "electrons"}, "method": {"name": "Boltzmann equation at a constant relaxation time, on r²SCAN's bands with spin–orbit coupling", "program": "The DFT code and BoltzTraP2 26.3.1", "known_error": "In our only tests with gaps over 1 eV in r²SCAN, on three oxides and TiCoSb, whose gaps reach 2.2 eV, it fell short of all 14 measured coefficients, typically by a third."}, "notes": ["BoltzTraP2 interpolated the bands from 43 k-points that symmetry leaves distinct, and misses further points near the edges by about 1 meV.", "Each mass is that of one parabolic band with as many electrons and the same conductivity or Seebeck coefficient.", "The values without an axis are for grains of all orientations side by side.", "While one sign of carrier conducts, the coefficient depends on how the relaxation time changes with energy, and not on its length. The second set of values has scattering in proportion to the density of states, which in doped crystals missed measurements by more, nearly always falling short, and sometimes had the wrong sign.", "The highest power factor is sought among the dopings of 10¹⁷ to 10²¹ per cm³ that give the coefficient the carriers' own sign, and leave the Fermi level within 0.5 eV of the gap.", "Doping only moves the Fermi level in the static crystal's bands, which is crude at 10²¹ per cm³. Phonon drag and polarons are left out, and whether the crystal can be so doped or so heated isn't calculated.", "The remaining notes are on the crystal's structure and ground state.", "The gap of a halide in r²SCAN is typically 25 to 35% too narrow, by our tests."], "caution": "The crystal's structure or ground state is in some doubt; see the notes after the results.", "structure": {"cell": {"a": 6.17, "c": 11.058}, "sites": [["K", "4a", 0, 0, 0.25], ["Br", "4d", 0, 0.5, 0], ["F", "16l", 0.1551, 0.6551, 0.1226]], "relaxed_in": "r²SCAN", "starting_structure": "a measured one from the Crystallography Open Database"}, "values": {"net_doping_per_cm3": [1e+18, 1e+19, 1e+20, 1e+21], "seebeck_coefficient_microvolt_per_K": {"300 K": [-542, -345, -163, -48], "600 K": [-640, -443, -250, -94], "900 K": [-704, -506, -310, -134]}, "seebeck_coefficient_with_scattering_by_density_of_states_microvolt_per_K": {"300 K": [-482, -287, -110, 7], "600 K": [-573, -375, -183, -18], "900 K": [-634, -435, -239, -57]}, "seebeck_coefficient_by_axis_microvolt_per_K": {"a": {"300 K": [-542, -346, -163, -45], "600 K": [-638, -440, -247, -85], "900 K": [-697, -499, -303, -124]}, "c": {"300 K": [-541, -344, -162, -55], "600 K": [-645, -448, -256, -109], "900 K": [-716, -518, -323, -151]}}, "conductivity_over_relaxation_time_1e18_per_ohm_m_s": {"300 K": [0.017, 0.17, 1.6, 11], "600 K": [0.013, 0.13, 1.3, 8.6], "900 K": [0.009, 0.09, 0.86, 6.4]}, "conductivity_over_relaxation_time_by_axis_1e18_per_ohm_m_s": {"a": {"300 K": [0.017, 0.17, 1.6, 11], "600 K": [0.013, 0.13, 1.2, 8.2], "900 K": [0.0087, 0.086, 0.83, 5.9]}, "c": {"300 K": [0.018, 0.18, 1.7, 11], "600 K": [0.014, 0.14, 1.3, 9.3], "900 K": [0.0097, 0.096, 0.93, 7.2]}}, "fermi_level_above_the_conduction_band_bottom_eV": {"300 K": [-0.1, -0.04, 0.04, 0.19], "600 K": [-0.26, -0.14, -0.02, 0.15], "900 K": [-0.46, -0.29, -0.1, 0.1]}, "conductivity_mass_in_electron_masses": {"300 K": [1.6, 1.6, 1.7, 2.6], "600 K": [2.1, 2.1, 2.2, 3.3], "900 K": [3.1, 3.1, 3.3, 4.4]}, "seebeck_mass_in_electron_masses": {"300 K": [1.5, 1.5, 1.5, 1.6], "600 K": [1.6, 1.6, 1.6, 1.7], "900 K": [1.7, 1.7, 1.7, 1.7]}, "highest_power_factor_over_relaxation_time_1e10_W_per_m_K2_s": {"300 K": 4.4, "600 K": 9.7, "900 K": 12}, "doping_at_that_power_factor_per_cm3": {"300 K": 1e+20, "600 K": 3e+20, "900 K": 5e+20}, "seebeck_coefficient_at_that_power_factor_microvolt_per_K": {"300 K": -144, "600 K": -162, "900 K": -180}, "gap_of_these_bands_eV": 3.77}, "ground_state": {"method": "r²SCAN", "program": "dft", "energy_above_hull_meV_per_atom": 0, "magnetic_order": "none"}, "notes_on_the_results": {"notes": ["The bands have a gap of 3.77 eV, against a gap of 3.80 eV without spin–orbit coupling.", "Within 0.3 eV of their bottom, the conduction bands have minima at the zone-boundary point k = (0, 0, 1) (one valley) and at the zone-boundary point k = (0.5, 0.5, 0) (2 valleys, 0.26 eV higher). Here k is in the reciprocal axes of the conventional cell. Valleys with a barrier of under 15 meV between them count as one.", "The remaining notes are on the crystal's structure and ground state.", "Learned potentials relaxed some other structures of this formula and put them higher, and DFT didn't calculate them, so one may still be lower."]}, "run_times": {"this_property": ["r²SCAN+SOC single point with band energies, 2 runs (12 atoms, 75 k-points): 15 s (bands at 56 k-points) and 17 s (bands at 27 k-points) on 16 vCPUs (Intel Xeon).", "BoltzTraP2, band interpolation and Boltzmann transport (12 atoms, 6 bands, 43 irreducible k-points): 4 s on 4 vCPUs (AMD EPYC).", "BoltzTraP2, band interpolation and search for valleys (12 atoms, 6 bands, 43 irreducible k-points): 2 s on 4 vCPUs (AMD EPYC).", "Together these used 8.9 vCPU-minutes."]}}